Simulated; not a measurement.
{"fragment": "Rh(EtCp)(cod)", "formula": "RhC15H21", "covered_by": "O*, 14 in the cell, or 7.9 a nm²", "abbreviations": {"EtCp": "ethylcyclopentadienyl, C7H9", "cod": "1,5-cyclooctadiene, C8H12"}, "face": "Rh(211)", "about": "Part of a network of reactions for the thermal atomic layer deposition of Rh on itself. The slab was cut from the crystal at rev-vdW-DF2's lattice (a = 3.811 Å), and is 8.4 Å thick, with its lowest 50% of atoms held. It has (111) terraces three atoms wide, between (100) steps. In rev-vdW-DF2's tests of this slab with Cl, CO and an adatom, a finer k-mesh than the energies' moved an energy of adsorption by up to 0.02 eV (1.3%), a wider cell (where the site was the same) by 0.006 eV (0.4%), and more held layers by 0.03 eV (1.7%), where the percentages are of those energies' mean size. The clean slab has no moment in rev-vdW-DF2, but r²SCAN+rVV10 has a magnetic state that is 2 meV an atom lower, which isn't used.", "method": "Plane-wave PAW DFT in our DFT code. rev-vdW-DF2 made the structures and vibrations, from starts that learned potentials proposed, and r²SCAN+rVV10, optB88-vdW and RPBE are single points on those structures. optB88-vdW is close kin to rev-vdW-DF2, so their agreement shows little. RPBE has no dispersion, so it binds large fragments too weakly, to the slab and to each other. A star marks what is adsorbed. Energies are electronic, with no zero-point energy unless they say so. PET-MAD ran with D3 dispersion. The slab is Rh120, with its lowest 60 atoms held, in a cell of 1.78 nm² by 30 Å, with a dipole correction. Its k-mesh is 2×2 shifted for structures and 2×2 shifted for energies, which are extrapolated from a Gaussian smearing of 0.2 eV. Each energy had a search for lower electronic states. rev-vdW-DF2's also tested for a magnet, and the other methods have spin only where it found one. In a bond or a structure the slab's atoms are marked (s) and the layer's (l), and z is from the slab's highest atom under the layer alone. Atoms count as bonded within 1.22 times the sum of their covalent radii plus 0.1 Å, and hollows of different stacking aren't told apart. Wavenumbers are with the slab held still, so by the reduced mass the stretch of a bond to one of its atoms is too low, by up to about half where that atom is much the lighter. The layer is held still too, so the stretch of a heavy atom's bond to one of its light atoms can be several times too low. The layer's copies are spectators, and whatever the equation names is added to them. Every structure has that same count, which stay whole on the slab but are arranged anew, and its energy is taken against the layer alone, as its own search arranged it, which needn't be the lowest way. What is added can squeeze the spectators into the rest of a small cell, which can cost more than on a wide face at this coverage. Only a metal atom that is added, bare or in a complex, may bond to spectators, and not if one of its ligands is their like. Any other bond to one counts as another species, and so as another step. Whether such a layer would form, or last at a process's temperature, isn't tested here.", "the_layer_alone_in_rev-vdW-DF2": {"copies_by_their_bonds": {"O to 3 Rh": 13, "O to 2 Rh": 1}}, "known_errors": ["Against 9 binding energies of H, O and small molecules on Ru, Rh and Ir, derived from measurements, the mean absolute error was 0.33 eV (29% of the mean size) in rev-vdW-DF2, 0.49 (43%) in r²SCAN+rVV10, 0.33 (29%) in optB88-vdW and 0.29 (25%) in RPBE. In rev-vdW-DF2, all of them were too strong. RPBE's error is mostly that of NH₃ and two alkanes, which it binds too weakly or not at all. In rev-vdW-DF2, 7 differences between them of over 0.2 eV (0.61 on average) were 25% off, and 100% had the right sign. So rev-vdW-DF2 missed our pass mark (0.2 eV and 25%, with differences under 50% off and 85% right in sign). Trends between faces are barely tested. No measured case had a halogen, a precursor or a large ligand, or was on Mo or a compound.", "In all 26 whole reactions that were checked against tabulated enthalpies (of metal halides, carbonyls and RuO₄), all four methods put the way from the gaseous precursor to the film too far uphill, by a mean 1.6 to 1.9 eV a molecule (47% to 57% of the mean size). Their spread doesn't show this error, and how it's shared among the steps is unknown.", "That check is of clean faces. Among spectators only two values were checked, water's binding among O on Ru and CO's barrier to burning among O on Rh (with 0.44 of a layer, against the measured 0.5), and the mean absolute error was 0.18 eV (20% of the mean size) in rev-vdW-DF2, 0.33 (37%) in r²SCAN+rVV10, 0.18 (21%) in optB88-vdW and 0.27 (30%) in RPBE. These are too few for a pass.", "A lower arrangement may exist. A fragment that is no step's reactant has seldom had such a start.", "Of 161 random states and tops on covered faces, a search twice as long from another seed found one lower by over 0.1 eV for 29 (18%), by 1.12 eV at most, and only a higher one for 25. It found one for 1 of the 2 that had none.", "In 14 random cases with no spin in the narrower cells, VASP's r²SCAN+rVV10 gave the saddles' heights over their two ends within 0.008 eV of this program's on average (1.0% of their mean size), and 0.04 eV at worst."], "search": "The learned potential PET-MAD relaxed 112 starts, and then 96 changes to the lowest. The starts brought the free molecule down onto the layer or into a hole in it, or took its poses from the clean face, so a lower form may lie behind a barrier. One more had DFT's state on the clean face, held while the spectators settled. Some were set aside, as it broke up (2 starts); two spectators came within bonding distance (1 start). Another learned potential relaxed the lowest again. DFT relaxed 6 of the proposed structures.", "reaction": "Rh(EtCp)(cod)(g) → Rh(EtCp)(cod)*", "its_energy_eV": {"covered": {"rev-vdW-DF2": -1.55, "r²SCAN+rVV10": -1.88, "optB88-vdW": -1.83, "RPBE": 0.2, "range": "2.08 eV, 152% of their mean size (0.33 eV without RPBE)", "signs": "differ, but only by RPBE's"}, "clean": {"rev-vdW-DF2": -3.24, "r²SCAN+rVV10": -3.89, "optB88-vdW": -3.16, "RPBE": 0.31}}, "rise_from_the_clean_face_eV": {"rev-vdW-DF2": 1.69, "r²SCAN+rVV10": 2.01, "optB88-vdW": 1.33, "RPBE": -0.11, "range": "2.12 eV, 165% of their mean size (0.68 eV without RPBE)", "signs": "differ, but only by RPBE's"}, "entrance": "PET-MAD pressed the molecule through the layer onto the slab and lifted it off in several ways, and DFT relaxed only the highest point of the lowest one or two, with the height of its centre held and springs that keep its bonds from stretching far, which can raise it. A point whose layer then moved by over 0.8 Å is passed over, so the easiest way in may be lower. It lay 3.3 Å from the slab, and at -0.59 eV against the free molecule in rev-vdW-DF2. So no clear barrier over the gas was seen, but the potential may hide one further in.", "in_rev-vdW-DF2": {"bonded": "C to 1 Rh", "bonded_on_the_clean_face": "Rh to 5 Rh; C to 1 Rh (×5)", "bonds_to_the_slab_Å": {"C14–Rh(s)": [2.21]}, "own_bonds_Å": {"C2–C6": 1.53, "Rh1–C9": 2.33, "C6–C9": 1.5, "Rh1–C10": 2.29, "C9–C10": 1.43, "Rh1–C12": 2.19, "C10–C12": 1.42, "Rh1–C14": 2.29, "C12–C14": 1.47, "Rh1–C16": 2.23, "C9–C16": 1.42, "C14–C16": 1.47, "Rh1–C18": 2.15, "Rh1–C20": 2.15, "C18–C20": 1.41, "C20–C22": 1.52, "C22–C25": 1.54, "Rh1–C28": 2.14, "C25–C28": 1.51, "Rh1–C30": 2.17, "C28–C30": 1.41, "C30–C32": 1.52, "C18–C35": 1.51, "C32–C35": 1.54}, "bader_charge_e": 0.52, "bader_charges_e": {"Rh1": 0.49, "C2": 0.03, "C6": 0.07, "C9": -0.05, "C10": -0.07, "C12": -0.09, "C14": -0.14, "C16": -0.12, "C18": -0.07, "C20": -0.09, "C22": 0.05, "C25": 0.05, "C28": -0.08, "C30": -0.08, "C32": 0.06, "C35": 0.06}, "work_function_eV": {"the_layer_alone": 5.82, "with_it": 4.36}, "wavenumbers_cm-1": "26 39 45 52 54 75 78 89 132 143 163 167 180 220 236 246 264 297 315 339 360 371 384 420 436 467 494 553 568 596 618 675 682 727 757 762 777 809 815 827 830 847 856 860 877 879 904 946 960 968 971 980 982 994 1003 1043 1045 1056 1059 1073 1141 1160 1170 1182 1199 1204 1214 1226 1242 1263 1281 1288 1314 1316 1319 1343 1355 1356 1365 1379 1414 1415 1422 1439 1440 1455 1458 1462 1463 1470 2895 2896 2898 2934 2948 2953 2957 2957 2959 2964 2983 2995 3009 3019 3027 3028 3033 3049 3112 3125 3139", "to_the_nearest_spectators_Å": ["H15–O(l) 2.14", "H5–O(l) 2.36", "H29–O(l) 2.56"], "structure_Å": "Rh1 0.00 0.00 3.72; C2 -0.46 3.98 3.10; H3 0.54 3.60 3.38; H4 -0.55 5.00 3.49; H5 -0.49 4.04 2.00; C6 -1.58 3.09 3.64; H7 -1.60 3.11 4.74; H8 -2.55 3.50 3.31; C9 -1.54 1.66 3.18; C10 -2.22 0.56 3.80; H11 -2.81 0.63 4.71; C12 -1.99 -0.61 3.04; H13 -2.41 -1.59 3.24; C14 -1.26 -0.25 1.82; H15 -0.51 -0.94 1.40; C16 -0.88 1.15 2.02; H17 -0.23 1.72 1.36; C18 0.24 -1.22 5.48; H19 -0.76 -1.57 5.77; C20 0.85 -1.86 4.38; H21 0.26 -2.64 3.88; C22 2.35 -1.94 4.14; H23 2.88 -1.94 5.10; H24 2.58 -2.89 3.65; C25 2.85 -0.78 3.24; H26 3.93 -0.60 3.40; H27 2.76 -1.09 2.18; C28 2.06 0.49 3.40; H29 2.11 1.17 2.54; C30 1.67 1.05 4.64; H31 1.40 2.11 4.64; C32 2.06 0.48 5.99; H33 3.02 -0.05 5.90; H34 2.23 1.31 6.69; C35 0.97 -0.45 6.56; H36 1.40 -1.15 7.30; H37 0.23 0.15 7.10; Rh(s) -2.45 -0.57 -0.02; O(l) 0.93 -0.20 0.00; O(l) -1.83 3.80 0.07; O(l) 4.19 1.77 1.18"}, "notes": ["Rh(EtCp)(cod)* is bound differently on the clean face (Rh to 5 Rh; C to 1 Rh (×5)), so the two faces' values are of unlike states."], "doubts": ["Some of these results are doubtful; see the notes after them."], "notes_on_the_results": {"doubts": ["Rh(EtCp)(cod)* on the clean face has a ring that lies on the slab, and holds its Rh by only one carbon, so it's well on the way to splitting.", "In rev-vdW-DF2 1 of 5 starts of Rh(EtCp)(cod)* on the clean face didn't stay as they were. The lowest of those became Rh(cod)* + (EtCp)*, 1.08 eV below the given state, which may be short-lived."]}, "run_times": ["a search for a fragment's layers with the learned potential PET-MAD (160 atoms): 5,590 s on 16 vCPUs (Intel Xeon).", "anneals by molecular dynamics, and relaxations with a learned potential, and not DFT (134 atoms): 45 s on one shared H100.", "relaxations with a learned potential, and not DFT, 2 runs (134 to 171 atoms): 1 to 2 s each on one shared H100.", "rev-vdW-DF2 relaxation of a slab in our DFT code, 10 runs (134 to 171 atoms): 206 to 1,788 s each on 16 vCPUs (AMD EPYC, Intel Xeon).", "rev-vdW-DF2 single point on a slab in our DFT code, with a search for lower electronic states, 4 runs (134 to 171 atoms): 123 to 1,007 s each on 16 vCPUs (AMD EPYC, Intel Xeon).", "a search for a fragment's poses with the learned potential PET-MAD (157 atoms): 3,440 s on 16 vCPUs (AMD EPYC).", "a search for a fragment's poses among spectators with the learned potential PET-MAD (171 atoms): 2,919 s on 16 vCPUs (AMD EPYC).", "a search for spectators' places around a held fragment with the learned potential PET-MAD (171 atoms): 363 s on 16 vCPUs (Intel Xeon).", "r²SCAN+rVV10 single point on a slab in our DFT code, with a search for lower electronic states, 3 runs (134 to 171 atoms): 396 to 2,320 s each on 16 vCPUs (AMD EPYC, Intel Xeon).", "optB88-vdW single point on a slab in our DFT code, with a search for lower electronic states, 3 runs (134 to 171 atoms): 166 to 306 s each on 16 vCPUs (AMD EPYC, Intel Xeon).", "RPBE single point on a slab in our DFT code, with a search for lower electronic states, 3 runs (134 to 171 atoms): 86 to 224 s each on 16 vCPUs (AMD EPYC).", "a run of our DFT code that needed more memory (171 atoms): 1,563 s on 16 vCPUs (Intel Xeon).", "rev-vdW-DF2 single point on a slab in our DFT code, with a search for lower electronic states (171 atoms): 524 s on 32 vCPUs (AMD EPYC).", "rev-vdW-DF2 force constants of an adsorbate by finite differences in our DFT code, 7 runs (171 atoms): 1,825 to 9,295 s each on 16 vCPUs (AMD EPYC, Intel Xeon).", "rev-vdW-DF2 relaxation with a molecule's height held in our DFT code, with the learned potential PET-MAD choosing the steps, 2 runs (171 atoms): 601 to 720 s each on 16 vCPUs (AMD EPYC)."]}